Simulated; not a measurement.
{"formula": "Sc(NH3)Br3", "space_group": "P-1", "property": "dielectric response", "method": {"name": "r²SCAN perturbation theory for the field, and r²SCAN+rVV10 finite displacements for the vibrations, at 0 K", "program": "dft", "known_error": "In our tests against measurements, in r²SCAN, electronic permittivities under 5, in transition metals' compounds, were typically 10% off (4 crystals), and static ones under 20 were 4% off (85, mostly measured at room temperature), but no tested crystal was molecular or hydrogen-bonded."}, "notes": ["Harmonic stretches of bonds to H lie several per cent above the real ones.", "Any group that turns in the real crystal, and would add to the static permittivity, is held here in one orientation.", "The indices and the reflectance, at normal incidence, hold well below the gap and above the vibrations, and the polarisability is by Clausius and Mossotti's relation. A single permittivity is a mean over directions, and the single index and the reflectance follow from the mean electronic permittivity. The principal indices are listed lowest first, and the birefringence is their spread.", "Tensors have x along a and y in the plane of a and b, and a Born tensor is that of the atom at its site's listed position, with a row for each direction of the field. An element's sites are numbered in the structure's order.", "The listed frequencies are harmonic, at Γ and transverse, with each degenerate set given once. Stability away from Γ wasn't calculated.", "The remaining notes are on the crystal's structure and ground state.", "The gap in r²SCAN+rVV10 is typically 20 to 30% too narrow, by our tests."], "caution": "Some of these results are doubtful; see the notes after them.", "values": {"static_permittivity": 6.11, "electronic_permittivity": 3.38, "ionic_permittivity": 2.73, "refractive_index": 1.84, "principal_refractive_indices": [1.784, 1.826, 1.904], "birefringence": 0.12, "reflectance_below_the_gap": 0.087, "electronic_polarisability_Å3_per_formula_unit": 16.1, "static_permittivity_tensor": [[5.5, 0.87, -1.31], [0.87, 6.41, -0.58], [-1.31, -0.58, 6.41]], "electronic_permittivity_tensor": [[3.27, 0.11, -0.14], [0.11, 3.41, -0.1], [-0.14, -0.1, 3.46]], "born_charges_e": [{"site": "Sc1", "mean": 3.27, "tensor": [[3.02, 0.04, -0.6], [0.08, 3.37, -0.2], [-0.72, -0.22, 3.41]]}, {"site": "Sc2", "mean": 3.31, "tensor": [[3.13, 0.69, -0.36], [0.67, 3.33, -0.17], [-0.28, -0.15, 3.46]]}, {"site": "N1", "mean": -1.07, "tensor": [[-0.98, -0.26, -0.28], [-0.34, -1.13, -0.07], [-0.23, -0.12, -1.11]]}, {"site": "N2", "mean": -1.06, "tensor": [[-0.95, 0.21, 0.31], [0.27, -1.16, -0.11], [0.28, -0.07, -1.06]]}, {"site": "H1", "mean": 0.33, "tensor": [[0.36, 0, 0.03], [-0.06, 0.32, -0.01], [-0.01, -0.03, 0.29]]}, {"site": "H2", "mean": 0.44, "tensor": [[0.27, 0.01, 0.25], [0.01, 0.26, 0.12], [0.03, -0.05, 0.79]]}, {"site": "H3", "mean": 0.43, "tensor": [[0.19, 0, -0.01], [-0.04, 0.83, -0.18], [0.03, 0.01, 0.26]]}, {"site": "H4", "mean": 0.41, "tensor": [[0.17, 0.01, -0.18], [0, 0.25, 0.15], [0.04, -0.05, 0.8]]}, {"site": "H5", "mean": 0.43, "tensor": [[0.23, -0.03, -0.03], [0.03, 0.78, -0.19], [-0.03, -0.02, 0.27]]}, {"site": "H6", "mean": 0.33, "tensor": [[0.37, -0.01, 0.03], [0.02, 0.28, -0.03], [0.06, 0.01, 0.35]]}, {"site": "Br1", "mean": -1.1, "tensor": [[-0.84, 0.2, 0.55], [0.12, -0.96, 0.28], [0.5, 0.26, -1.5]]}, {"site": "Br2", "mean": -1.1, "tensor": [[-0.83, -0.45, -0.19], [-0.42, -1.36, 0.39], [-0.1, 0.41, -1.12]]}, {"site": "Br3", "mean": -1.17, "tensor": [[-1.11, 0.43, 0.44], [0.51, -1.31, -0.36], [0.48, -0.34, -1.1]]}, {"site": "Br4", "mean": -1.19, "tensor": [[-1.18, -0.47, -0.4], [-0.54, -1.29, -0.33], [-0.47, -0.34, -1.11]]}, {"site": "Br5", "mean": -1.12, "tensor": [[-0.92, 0.25, 0.43], [0.2, -0.93, 0.33], [0.4, 0.29, -1.52]]}, {"site": "Br6", "mean": -1.12, "tensor": [[-0.94, -0.62, 0.01], [-0.51, -1.29, 0.37], [0.02, 0.42, -1.13]]}], "infrared_active_frequencies_cm-1": [30, 40, 43, 51, 73, 76, 82, 87, 92, 106, 109, 128, 129, 138, 139, 146, 149, 150, 157, 179, 185, 188, 204, 221, 247, 255, 287, 409, 414, 592, 597, 610, 616, 1282, 1286, 1621, 1625, 1628, 1629, 3337, 3344, 3405, 3415, 3490, 3492], "permittivity_that_each_adds": [0.06, 0.05, 0.01, 0.06, 0.03, 0.02, 0.05, 0.07, 0.13, 0.02, 0.0, 0.04, 0.11, 0.14, 0.02, 0.05, 0.11, 0.11, 0.03, 0.02, 0.06, 0.29, 0.12, 0.37, 0.24, 0.3, 0.07, 0.03, 0.02, 0.01, 0.02, 0.02, 0.0, 0.01, 0.01, 0.0, 0.0, 0.0, 0.0, 0.0, 0.01, 0.01, 0.0, 0.0, 0.0], "other_optical_frequencies_cm-1": [23, 35, 37, 44, 57, 67, 73, 76, 79, 85, 92, 104, 111, 117, 126, 129, 132, 139, 142, 149, 153, 154, 180, 181, 189, 196, 223, 253, 259, 286, 406, 411, 595, 598, 609, 620, 1287, 1288, 1622, 1623, 1629, 1631, 3337, 3340, 3405, 3415, 3489, 3490], "highest_polar_longitudinal_frequency_cm-1": 3494}, "structure": {"cell": {"a": 7.326, "b": 9.465, "c": 9.513, "alpha": 73.16, "beta": 77.44, "gamma": 79.06}, "sites": [["Sc", "2i", 0.0772, 0.1958, 0.4417], ["Sc", "2i", 0.4002, 0.3083, 0.0535], ["N", "2i", 0.2627, 0.2912, 0.5396], ["N", "2i", 0.3142, 0.794, 0.0412], ["H", "2i", 0.2057, 0.7702, 0.0044], ["H", "2i", 0.2331, 0.2671, 0.6535], ["H", "2i", 0.2498, 0.405, 0.5028], ["H", "2i", 0.2863, 0.7586, 0.1551], ["H", "2i", 0.3012, 0.9078, 0.0158], ["H", "2i", 0.4026, 0.254, 0.5135], ["Br", "2i", 0.0853, 0.4276, 0.2049], ["Br", "2i", 0.0973, 0.9586, 0.6728], ["Br", "2i", 0.2295, 0.6797, 0.4334], ["Br", "2i", 0.2245, 0.1845, 0.928], ["Br", "2i", 0.4051, 0.0799, 0.2937], ["Br", "2i", 0.4108, 0.5487, 0.8262]], "relaxed_in": "r²SCAN+rVV10", "starting_structure": "a measured one from the Crystallography Open Database"}, "ground_state": {"method": "r²SCAN+rVV10", "program": "dft", "energy_above_hull_meV_per_atom": 0, "magnetic_order": "none"}, "notes_on_the_results": {"notes": ["Of the 2.73 that the ions add to the mean permittivity, 0.37 comes from the vibration at 221 cm⁻¹ (kinetic energy 70% Sc and 28% Br), 0.30 from that at 255 cm⁻¹ (74% Sc and 23% Br) and 0.29 from that at 188 cm⁻¹ (44% Br, 27% Sc and 20% N). The lowest vibration that adds 0.1 or more is at 92 cm⁻¹ (85% Br and 11% Sc), and adds 0.13. The polar vibrations' mean frequency, weighted by what each adds and taken over inverse squares, is 126 cm⁻¹. That leaves out those under 40 cm⁻¹, which together add only 0.06.", "The lowest optical vibration's kinetic energy is 85% Br, and the highest one's 92% H.", "The lowest vibration at Γ, at 23 cm⁻¹, is too near zero to tell whether the crystal would distort.", "The structure's symmetry forbids piezoelectricity."]}, "run_times": {"this_property": ["r²SCAN+rVV10 finite-difference Γ-point phonons with their ground state (32 atoms, 18 k-points): 15 min on 16 vCPUs (Intel Xeon).", "r²SCAN DFPT permittivity and Born charges with their ground state (32 atoms, 18 k-points, further k-points of its own for the field's response): 40 s on 16 vCPUs (Intel Xeon).", "Together these used 4.1 vCPU-hours."]}}